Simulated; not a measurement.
{"formula": "Ag2Zn3F8", "space_group": "C2/m", "property": "point defect", "of": {"defect": "interstitial Zn"}, "method": {"name": "HSE06 supercell at one k-point, with the atoms held where r²SCAN left them after a search in PBEsol, and corrected for its size", "program": "VASP 6.6.1, with our DFT code for the band gap and the permittivities, and pydefect 0.10.1 for the correction"}, "notes": ["Charges from +2 to 0 were calculated, in a supercell of 78 atoms whose images lie 10.6 Å apart. There, at one mean-value k-point, away from Γ, VASP relaxed seven defect structures with PBEsol, and then, with r²SCAN, the best at each charge that the defect held. A relaxation stops, often at its first step in the second functional, once it is predicted to gain under 4 meV more in the first or 8 meV in the second, and that gain is counted. One that runs out of steps may have up to 50 meV left. The size correction (after Kumagai and Oba) uses a static permittivity of 6.9 to 8.3 by axis.", "Only its likeliest places were calculated, so a lower one may have been missed. Only the nearest neighbours are listed, so longer bonds may be left out.", "The remaining notes are on the crystal's structure and ground state.", "r²SCAN puts Cu's and Ag's filled d levels too high, so such a compound's gap is typically 1 to 2 eV too narrow, and can close."], "caution": "Some of these results are doubtful; see the notes after them.", "values": {"host_band_gap_eV": 3.6, "stable_charges": null, "transition_levels": [{"charges": "+2/0", "above_valence_band_eV": null, "below_conduction_band_eV": null}]}, "structure": {"cell": {"a": 10.942, "b": 6.244, "c": 5.277, "beta": 92.03}, "sites": [["Ag", "4i", 0.2786, 0, 0.9839], ["Zn", "2a", 0, 0, 0], ["Zn", "4h", 0, 0.2585, 0.5], ["F", "4i", 0.0974, 0, 0.6749], ["F", "4i", 0.3969, 0, 0.3633], ["F", "8j", 0.0988, 0.223, 0.1886]], "relaxed_in": "r²SCAN", "starting_structure": "a calculated one from the Alexandria database"}, "ground_state": {"method": "r²SCAN", "program": "our DFT code", "energy_above_hull_meV_per_atom": 57, "magnetic_order": "none"}, "notes_on_the_results": {"notes": ["VASP then ran HSE06 on two of the defect's structures and on the perfect cell, with the atoms held. Those are the states that were stable in r²SCAN or might become so, and the hybrid hasn't tested any other charge. The valence-band top is the perfect cell's highest level, moved by r²SCAN's step from its k-point to the true top, and the gap of 3.6 eV is HSE06's by our DFT code.", "As the Fermi level rises through the gap, the defect's charge seems to go from +2 to 0. (+2/0) isn't settled: at a charge of +1, no state was found that holds its electron, but with a calculated band mass of 0.5 free-electron masses that would be bound too tightly for a hydrogen-like model. Whatever that state's energy, the charges +2 and 0 cross 2.87 eV above the valence-band top and 0.73 eV below the conduction-band bottom. The charge of 0 may not be stable at all, since the state at a charge of +1 may lie lower. No negative state was found to be stable in the gap.", "Counting from the valence-band top, the study from r²SCAN's energies, in the same gap, has (+2/0) unsettled at 2.69 eV.", "At a charge of +2, it has 6 F at 1.99 to 2.25 Å. At a charge of 0, it has 3 F at 2.06 to 2.30 Å and 1 Ag at 2.51 Å, and one F atom has moved 1.0 Å away from it.", "No run was made at a negative charge, since the search stops where PBEsol shows no level of the defect's own for more electrons, so such a state isn't ruled out.", "HSE06 often makes so wide a gap too narrow, by a few tenths of an eV or, in the widest, by over 2 eV, so levels may lie further from one edge or both than is given, and one just inside the true gap may be missed."], "on_the_method": {"known_error": "This sort of defect wasn't checked systematically, but donors' levels deeper than 0.1 eV were 0.3 eV from measured ones on average, and anion vacancies' 0.5 eV."}}, "run_times": {"this_property": ["Our DFT code, r²SCAN single point (13 atoms, 50 k-points): 7 s on 4 vCPUs (Intel Xeon).", "Our DFT code, HSE06 single point (13 atoms, 50 k-points): 31 s on 16 vCPUs (AMD EPYC).", "Our DFT code, r²SCAN single point with band energies (13 atoms, 135 k-points, bands at 4 k-points): 11 s on 4 vCPUs (Intel Xeon).", "Our DFT code, r²SCAN DFPT Γ-point phonons, permittivity and Born charges with their ground state (13 atoms, 90 k-points, further k-points of its own for the field's response): 63 s on 16 vCPUs (Intel Xeon).", "pydefect, finite-size charge corrections, 7 runs: 2 to 3 s each on 4 vCPUs, summing to 15 s.", "Its runs, timed or not, include those on the perfect crystal, and the semilocal search for the defect's structures."]}}